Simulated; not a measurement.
{"formula": "YCo6Sn6", "space_group": "Immm", "property": "relaxed structure and formation energy", "method": {"name": "r²SCAN", "program": "dft", "known_error": "On magnetic metals in our tests, it missed measured formation enthalpies by 0.08 eV per atom and volumes by 2% on average. Its competing phases and elements may have used any of our builds. Put on one zero, their energies agreed within 0.13 meV per atom in nine of ten, but about one magnetic run in fifty ended in another state."}, "notes": ["A learned potential took the relaxation's first steps, and DFT finished it. No distortion of lower symmetry was looked for, except any that an order of spins or orbitals brings, so the crystal may be unstable against one.", "The values with spin–orbit coupling rest on a further run, with no atom moved and the spins started along c. All the others leave it out.", "The hull is built from a list of measured and predicted phases of these elements, in the same method. Most of those were relaxed by a learned potential and then loosely by DFT, which in a few left the potential's cell as it was.", "In our tests the cohesive energies of 22 transition metals missed by 0.4 eV per atom on average, and a compound carries its elements' errors in proportion.", "The states at the Fermi level are averaged over about 0.1 eV.", "A label such as Co1 counts that element's sites, in the structure's order.", "The formation energy is relative to hcp Y (ferromagnetic in r²SCAN, unlike the real metal; the moments lower that metal by about 40 meV per Y atom), ferromagnetic fcc Co (lower in r²SCAN than its usual form) and grey Sn.", "r²SCAN puts the magnetic metals Cr, Fe and Co too low in energy beside many of their compounds, so one that has been made can seem unstable, most of all where that element is among its competing phases. In our tests, the formation energies of CoSb, Co₂P, Zr₂Co, HfCo₂, FeGe, FeSi and Cr₃Si lay about 0.1 to 0.2 eV per atom above measured ones, but those of Pt's alloys with Cr or Fe (CrPt₃, FePt, FePt₃ and Fe₃Pt) lay about as far below. r²SCAN puts grey tin, the reference for Sn, about 0.1 eV per atom too far below white tin, the metal (against the real difference in Mehl et al., arXiv:2010.07168). So a metal's formation energy can be about 0.1 eV too high for each Sn atom, as our fit to measured intermetallics also finds, with a wide scatter. That changes its energy above the hull only where elemental Sn is a competing phase.", "r²SCAN can give a metal moments that are too large, or that the real one lacks, and can choose the wrong order."], "values": {"formation_energy_eV_per_atom": -0.043, "energy_above_hull_meV_per_atom": 105, "cohesive_energy_eV_per_atom": 4.05, "band_gap_eV": 0.0, "states_at_fermi_level_per_eV_per_atom": 0.51, "unenhanced_sommerfeld_coefficient_mJ_per_K2_per_mol_of_atoms": 1.21, "density_g_per_cm3": 8.79, "volume_Å3_per_atom": 16.77, "magnetic_order": "antiferromagnetic", "kind_of_order_is_decided_in_this_method": true, "net_moment_μB_per_formula_unit": 0.0, "formation_energy_with_spin_orbit_eV_per_atom": -0.042, "band_gap_with_spin_orbit_eV": 0.0, "states_at_fermi_level_with_spin_orbit_per_eV_per_atom": 0.51, "dimensions_of_bonding": 3, "is_polar": false, "nearest_neighbours_Å": {"Co–Sn": 2.64, "Y–Sn": 2.92}, "neighbours": {"Y": "8 Sn (2 at 2.92, 4 at 3.12 and 2 at 3.13 Å) and 12 Co (8 at 3.45 and 4 at 3.47 Å)", "Co1": "6 Sn (2 at 2.64, 2 at 2.68 and 2 at 2.80 Å) and 4 Co at 2.69 Å", "Co2": "6 Sn (2 at 2.67, 2 at 2.68 and 2 at 2.79 Å), 4 Co (2 at 2.69 and 2 at 2.70 Å) and 2 Y at 3.45 Å", "Sn1": "6 Co (4 at 2.79 and 2 at 2.80 Å), 7 Sn (1 at 2.82, 2 at 3.40 and 4 at 3.41 Å) and 1 Y at 2.92 Å", "Sn2": "6 Co (2 at 2.64 and 4 at 2.68 Å), 7 Sn (1 at 3.04, 2 at 3.13 and 4 at 3.41 Å) and 1 Y at 3.13 Å", "Sn3": "6 Co (4 at 2.67 and 2 at 2.68 Å), 2 Y at 3.12 Å and 5 Sn (1 at 3.12, 2 at 3.13 and 2 at 3.40 Å)"}, "lowest_mixture_of_other_formulas": [{"formula": "Co", "share_of_atoms": 0.462}, {"formula": "Y2Sn5", "space_group": "Pmmn", "share_of_atoms": 0.269, "formation_energy_eV_per_atom": -0.549, "structure_is_by_analogy": true}, {"formula": "Sn", "share_of_atoms": 0.269}], "energy_above_that_mixture_meV_per_atom": 105}, "structure": {"cell": {"a": 5.405, "b": 8.668, "c": 9.308}, "sites": [["Y", "2a", 0, 0, 0], ["Co", "4h", 0, 0.2489, 0.5], ["Co", "8k", 0.25, 0.25, 0.25], ["Sn", "4g", 0, 0.3371, 0], ["Sn", "4i", 0, 0, 0.3364], ["Sn", "4j", 0.5, 0, 0.1678]], "relaxed_in": "r²SCAN", "before_relaxation": {"source": "a calculated one from the Alexandria database", "space_group": "Immm", "cell": {"a": 5.387, "b": 8.584, "c": 9.308}, "sites": [["Y", "2a", 0, 0, 0], ["Co", "4h", 0, 0.2517, 0.5], ["Co", "8k", 0.25, 0.25, 0.25], ["Sn", "4g", 0, 0.3349, 0], ["Sn", "4i", 0, 0, 0.3366], ["Sn", "4j", 0.5, 0, 0.1695]]}}, "notes_on_the_results": {"notes": ["Another structure of this formula, one built by analogy with a form of YMn₆Sn₆, in space group P6/mmm, lies 8 meV per atom above the crystal."]}, "run_times": {"relaxation_and_ground_state": ["The learned potential PET-OMat, first guess at the structure, which DFT may not use (13 atoms): 8 s on 4 vCPUs (AMD EPYC).", "r²SCAN single point, 5 runs (13 atoms): from 16 s (160 k-points, light settings) to 68 s (160 k-points, spin-polarised, light settings) on 4 vCPUs (Intel Xeon), summing to 3.2 min.", "r²SCAN single point, 16 runs (spin-polarised): from 21 s (13 atoms, 160 k-points, light settings) to 1.9 min (26 atoms, 250 k-points) on 16 vCPUs (Intel Xeon), summing to 13 min.", "r²SCAN relaxation, 4 runs (spin-polarised): from 36 s (13 atoms, 180 k-points, 5 steps) to 1.8 min (26 atoms, 90 k-points, 6 steps) on 16 vCPUs (Intel Xeon), summing to 4.9 min.", "r²SCAN single point (13 atoms, 160 k-points, spin-polarised, light settings): 1.8 min on 16 vCPUs (Intel Xeon).", "r²SCAN single point with band energies (26 atoms, 250 k-points, bands at 120 k-points, spin-polarised): 2.4 min on 16 vCPUs (Intel Xeon).", "r²SCAN single point with density of states (26 atoms, 54 k-points, 432-point k-mesh for the density of states, spin-polarised): 78 s on 16 vCPUs (Intel Xeon).", "r²SCAN+SOC single point with density of states (26 atoms, 54 k-points, 432-point k-mesh for the density of states): 5.7 min on 16 vCPUs (Intel Xeon).", "Together these used 8.0 vCPU-hours."]}}